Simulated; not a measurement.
{"material": "amorphous Ge₅₀Te₃₅Se₁₅", "family": "selector and phase-change alloys", "design": {"base": "Ge", "second": "Se", "second_percent": 15, "third": "Te", "third_percent": 35, "fourth": null, "fourth_percent": 0}, "nominal_atomic_percent": {"Ge": 50.0, "Se": 15.0, "Te": 35.0}, "method": "A learned potential (a NEP) cooled 6 melts of about 100 atoms (starting temperature 1200 K) at 0.7 K/ps, under 0.3 GPa, and another, PET-MAD, annealed them. r²SCAN+rVV10 then relaxed each glass's atoms and volume at 0 K. The melts were cooled under a load, which was chosen to bring six trial glasses near their measured densities. So fast a quench leaves more disorder than a real glass has, and the composition may really crystallise or unmix. The cells were relaxed in r²SCAN+rVV10 at one k-point, without spin, first by VASP and then more tightly by our DFT code, which moved a cell's atoms by up to 0.66 Å. The density, the neighbours, the spectrum and HSE06's levels are our DFT code's, of the cells as it left them. The moduli, the formation energy and any dielectric constant are VASP's, of the cells as VASP had left them. A cell counts as relaxed if no force is over 0.15 eV/Å. A learned potential proposes how the ions follow a strain or a field, and directions in which it slides are pinned. That can leave one cell's modulus a fifth too high. The moduli are Voigt's averages, an upper bound. Neighbours are counted within 0.4 Å of the sum of their covalent radii but not across four-membered rings, and their means are over the atoms. The mean bond length averages each kind of bond's median. The formation energy is from the elements' crystals and molecules, whose runs had their own cutoff and k-meshes, with no correction. The electrons' responses are plain r²SCAN's. The spectrum is our DFT code's, of independent electrons on a 2×2×2 mesh, with the empty bands raised by HSE06's shift. Tauc's line is fitted where α is 100,000 to 400,000 per cm. The index is at 1550 nm, from that spectrum alone. The index leaves out the defects' absorption, below the Tauc gap or under 0.25 eV in r²SCAN. A nearly gapless cell's index can be a fifth from the others'. The gap between a cell's HSE06 levels is left out where its gap at Γ in r²SCAN+rVV10 is under 0.25 eV, as such a cell may have a lower state with spin. In plain r²SCAN the mean gap of the cells whose HSE06 gaps are given is 0.49 eV at Γ, but 0.24 eV on the spectrum's mesh, so a gap at Γ can overstate a cell's band gap.", "check_against_measurements": {"summary": "Against measurements on chalcogenide films and glasses, this method's mean error, and its root-mean-square error in a change, were: density 3% low and 4% (32 cases, and 1 with no value); Young's modulus 14% low and 20% (32 cases); index 7% high and 11% (18 cases); dielectric constant κ 4% high and 24% (8 cases, and 2 with no value); Tauc gap 22% low and 29% (27 cases). Over amorphous materials of all sorts, they were 1% high and 2% for 50 bond lengths, and 1% high and 13% for 53 coordination numbers. Between like materials the Tauc gap did no better than predicting no change. There were too few cases to judge dielectric constant κ. No formation energy or thermal conductivity was compared. The check didn't have our DFT code's relaxation, spectra and levels, so the errors with those are untested.", "properties": {"density": {"bar": "met", "least_change_taken_as_resolved": "10%"}, "Young's modulus": {"bar": "missed, with an error in a change of 20%, against a bar of 13% and 44% for predicting no change", "least_change_taken_as_resolved": "22%"}, "refractive index": {"bar": "missed, with an error in a change of 11%, against a bar of 3.5% and 22% for predicting no change", "least_change_taken_as_resolved": "13%"}, "mean bond length": {"bar": "missed, with an error in a change of 2.7% among films, against a bar of 2% and 22% for predicting no change", "least_change_taken_as_resolved": "4%"}, "mean coordination number": {"bar": "missed, with an error in a change of 13% (15% among films), against a bar of 10% and 69% for predicting no change", "least_change_taken_as_resolved": "17%"}}, "failed": {"Tauc gap, between like materials": "an error in a change of 29%, against a bar of 9% and 24% for predicting no change"}}, "density_g_per_cm3": {"mean": 5.329, "standard_error": 0.025, "cells": 6}, "youngs_modulus_gpa": null, "refractive_index": {"mean": 4.433, "standard_error": 0.055, "cells": 6}, "tauc_gap_ev": {"mean": 0.551, "standard_error": 0.029, "cells": 6}, "mean_coordination": {"mean": 3.0, "standard_error": 0.015, "cells": 6}, "mean_bond_length_angstrom": {"mean": 2.636, "standard_error": 0.008, "cells": 6}, "formation_energy_ev_per_atom": {"mean": 0.016, "standard_error": 0.002, "cells": 6}, "reuss_lower_bound_on_youngs_modulus_gpa": null, "neighbours": {"Ge": {"Ge": {"number": 0.967, "median_distance_angstrom": 2.538}, "Se": {"number": 0.743, "median_distance_angstrom": 2.495}, "Te": {"number": 1.763, "median_distance_angstrom": 2.721}}, "Se": {"Ge": {"number": 2.478, "median_distance_angstrom": 2.495}}, "Te": {"Ge": {"number": 2.519, "median_distance_angstrom": 2.721}, "Te": {"number": 0.029, "median_distance_angstrom": 2.867}}}, "spectrum": {"note": "Near and below the gap it includes the defect states that so fast a quench leaves. There one cell's transition can dominate, and so coarse a mesh can exaggerate it. Points that those lowest transitions dominate are left out.", "photon_energy_ev": [0.1, 1.1, 1.6, 2.1, 2.6, 3.1, 3.6], "epsilon_2": [0.0, 6.66, 10.62, 12.976, 14.954, 16.126, 16.032]}, "each_cells_hse06_gap_between_levels_at_gamma_ev": [null, 0.857, 0.831, 0.418, 0.752, 0.698], "hse06_shift_of_the_spectrum_ev": 0.279, "each_cells_refractive_index": [4.526, 4.402, 4.213, 4.594, 4.513, 4.367], "notes_on_the_results": {"why_null": "Values of youngs_modulus_gpa and reuss_lower_bound_on_youngs_modulus_gpa that aren't known to be sound are left out.", "remarks": ["Cell 1 gave no response to a field. As VASP had left it, its gap in r²SCAN is under 0.25 eV, which is too narrow for a finite field.", "Cell 2 gave no response to a field. As VASP had left it, its gap in r²SCAN is under 0.25 eV, which is too narrow for a finite field.", "Cell 4 gave no response to a field. As VASP had left it, its gap in r²SCAN is under 0.25 eV, which is too narrow for a finite field.", "HSE06's highest filled and lowest empty levels at Γ may be a defect's.", "HSE06's shift is how much further apart it puts the six levels on each side of the gap, on average, than r²SCAN does.", "Tauc's line is fitted to the cells' mean r²SCAN spectrum of independent electrons, raised by HSE06's shift, where α is 100,000 to 400,000 cm⁻¹.", "The cells that have a spectrum have a mean density of 5.329 g/cm³.", "These cells' mean spectrum absorbs at the index's wavelength (α is about 50,000 cm⁻¹), so that figure is the real part."]}, "run_times": ["melt and quench on a learned NEP in LAMMPS, and an anneal on PET-MAD-S 1.6, 6 runs (100 atoms): 893 to 1,124 s each on 4 vCPUs (AMD EPYC, Intel Xeon).", "r²SCAN+rVV10 relaxation in our DFT code, 6 runs (100 atoms): 74 to 212 s each on 8 vCPUs (AMD EPYC, Intel Xeon).", "r²SCAN optical spectrum and HSE06 levels in our DFT code, 6 runs (100 atoms): 106 to 137 s each on 16 vCPUs (AMD EPYC)."]}